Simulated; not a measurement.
{"material": "amorphous Si₅₄Al₂₆K₂₀ oxide", "family": "silicate glasses and oxynitrides", "design": {"base": "Si", "second": "Al", "second_percent": 26, "third": "K", "third_percent": 20, "fourth": null, "fourth_percent": 0, "nitrogen": 0}, "nominal_atomic_percent": {"Al": 10.12, "K": 7.78, "O": 61.09, "Si": 21.01}, "method": "One cell of this glass, which learned potentials quenched from the melt and DFT then relaxed. One cell's values scatter about the glass's. Springs kept the hot anions from pairing. So fast a quench leaves more disorder than a real glass has, and the composition may really crystallise or unmix. VASP then calculated the cells in r²SCAN+rVV10 at one k-point, without spin. A cell counts as relaxed if no force is over 0.15 eV/Å. A learned potential proposes how the ions follow a strain or a field, and directions in which it slides are pinned. That can leave one cell's modulus a fifth too high. The moduli are Voigt's averages, an upper bound. Neighbours are counted within 1.32 times the cation's usual distance to its three nearest anions, and their means are over the cations. The mean bond length averages each kind of bond's median. The formation energy is from the elements' crystals and molecules, whose runs had their own cutoff and k-meshes, with no correction. The electrons' responses are plain r²SCAN's. The spectrum is of independent electrons on a finer mesh, with the empty bands raised by HSE06's shift. Tauc's line is fitted where α is 30,000 to 200,000 per cm, and no gap is given where it ends well below the cells' lowest transitions. The index is at 633 nm, from ε∞ in a finite field, with that spectrum's dispersion.", "check_against_measurements": {"summary": "Against measurements on dense films and bulk glasses of oxides and oxynitrides, this method's mean error, and its root-mean-square error in a change, were: density 1% low and 5% (45 cases); Young's modulus 18% low and 21% (29 cases); index 1% high and 3% (34 cases); dielectric constant κ 3% low and 37% (76 cases); Tauc gap 13% low and 23% (31 cases, and 1 with no value). Over amorphous materials of all sorts, they were 1% high and 2% for 50 bond lengths, and 1% high and 13% for 53 coordination numbers. No formation energy or thermal conductivity was compared.", "properties": {"density": {"bar": "met", "least_change_taken_as_resolved": "12%"}, "Young's modulus": {"bar": "missed, with an error in a change of 21% (23% among films), against a bar of 11% and 64% for predicting no change", "least_change_taken_as_resolved": "26%"}, "refractive index": {"bar": "missed, with an error in a change of 4.1% among films, against a bar of 3.5% and 19% for predicting no change", "least_change_taken_as_resolved": "7%"}, "dielectric constant κ": {"bar": "missed, with an error in a change of 37% (45% among films), against a bar of 15% and 90% for predicting no change", "least_change_taken_as_resolved": "57%"}, "Tauc gap": {"bar": "missed, with an error in a change of 23%, against a bar of 9% and 39% for predicting no change", "least_change_taken_as_resolved": "26%"}, "mean bond length": {"bar": "missed, with an error in a change of 2.7% among films, against a bar of 2% and 22% for predicting no change", "least_change_taken_as_resolved": "4%"}, "mean coordination number": {"bar": "missed, with an error in a change of 13% (15% among films), against a bar of 10% and 69% for predicting no change", "least_change_taken_as_resolved": "17%"}}}, "atoms_in_the_cell": {"Al": 10, "K": 8, "O": 61, "Si": 21}, "density_g_per_cm3": 2.315, "youngs_modulus_gpa": 55.986, "mean_coordination": 4.615, "mean_bond_length_angstrom": 2.057, "formation_energy_ev_per_atom": -2.981, "bulk_modulus_gpa": 34.004, "shear_modulus_gpa": 22.841, "failures": [], "structure_from_the_learned_potential": {"cubic_cell_side_angstrom": 11.584, "positions_angstrom": {"Al": [[5.179, 6.579, 10.737], [2.059, 5.781, 6.075], [11.124, 2.126, 8.75], [0.85, 7.45, 1.424], [2.311, 2.744, 9.652], [5.772, 2.657, 4.494], [2.659, 9.844, 1.721], [6.778, 8.225, 2.131], [7.631, 2.329, 1.775], [10.113, 4.248, 1.588]], "K": [[5.026, 0.688, 8.331], [6.928, 5.448, 3.319], [9.891, 3.232, 5.135], [7.435, 6.546, 8.252], [11.205, 5.227, 9.862], [5.702, 11.13, 3.035], [2.736, 8.013, 8.187], [4.519, 2.822, 0.899]], "O": [[4.17, 3.079, 4.003], [10.815, 8.065, 7.037], [7.452, 1.157, 9.627], [8.864, 7.872, 10.869], [2.045, 4.655, 4.74], [11.021, 5.974, 5.333], [3.482, 5.454, 6.996], [2.629, 1.028, 9.2], [6.625, 9.551, 1.054], [7.82, 2.778, 7.628], [2.311, 3.729, 2.262], [8.441, 8.861, 6.139], [4.391, 5.642, 0.397], [1.233, 11.312, 7.278], [9.483, 7.613, 4.072], [1.287, 9.084, 0.66], [10.861, 1.679, 7.066], [11.234, 11.085, 2.565], [2.08, 7.459, 5.4], [11.381, 0.304, 5.028], [7.174, 8.832, 3.757], [5.913, 10.935, 10.64], [0.531, 1.927, 1.811], [11.558, 0.538, 9.345], [6.94, 3.845, 1.036], [10.833, 7.1, 0.818], [0.827, 3.226, 8.957], [0.433, 7.297, 3.23], [9.697, 2.668, 9.533], [0.874, 6.036, 7.384], [9.079, 5.259, 0.29], [2.214, 11.474, 2.12], [2.471, 6.901, 1.457], [6.913, 3.88, 5.273], [0.093, 4.252, 0.828], [7.492, 3.788, 10.062], [9.442, 10.218, 4.153], [7.358, 0.976, 0.673], [0.441, 11.464, 0.186], [2.527, 8.935, 3.194], [4.013, 5.459, 3.092], [8.178, 7.244, 1.731], [6.598, 1.984, 3.14], [2.16, 2.836, 11.414], [5.699, 1.968, 6.164], [0.366, 9.423, 4.615], [4.094, 10.061, 0.831], [5.133, 8.338, 10.691], [1.66, 10.184, 9.762], [3.694, 3.632, 9.078], [6.838, 6.078, 10.968], [9.766, 5.703, 7.705], [4.652, 6.151, 9.147], [10.15, 5.315, 2.974], [5.758, 4.317, 7.656], [8.937, 9.097, 8.653], [10.255, 10.64, 7.002], [8.551, 10.606, 10.784], [5.216, 7.438, 2.102], [10.878, 9.379, 10.49], [9.238, 2.87, 2.06]], "Si": [[11.007, 10.638, 4.081], [4.307, 4.856, 8.229], [10.636, 6.516, 3.88], [5.405, 9.65, 11.577], [1.286, 3.206, 1.122], [6.544, 3.255, 6.733], [7.496, 4.701, 11.388], [9.237, 6.965, 0.576], [11.351, 0.213, 6.658], [10.941, 6.404, 6.949], [8.157, 2.58, 9.21], [1.476, 8.307, 4.212], [3.087, 4.204, 3.616], [1.417, 0.019, 8.903], [9.289, 9.299, 10.222], [9.655, 9.168, 7.201], [8.589, 8.885, 4.509], [3.99, 6.404, 1.762], [0.738, 0.352, 1.71], [7.353, 0.126, 10.905], [0.633, 10.058, 11.041]]}}, "structure_relaxed_by_dft": {"cubic_cell_side_angstrom": 11.551, "positions_angstrom": {"Al": [[5.165, 6.551, 10.713], [2.043, 5.753, 6.067], [11.122, 2.156, 8.71], [0.815, 7.431, 1.422], [2.341, 2.724, 9.604], [5.807, 2.649, 4.501], [2.637, 9.805, 1.692], [6.72, 8.214, 2.108], [7.628, 2.308, 1.797], [10.1, 4.227, 1.58]], "K": [[5.057, 0.706, 8.325], [6.837, 5.53, 3.422], [9.91, 3.145, 5.015], [7.431, 6.563, 8.294], [11.228, 5.229, 9.877], [5.623, 11.108, 3.006], [2.722, 7.935, 8.281], [4.55, 2.832, 0.811]], "O": [[4.213, 3.117, 4.028], [10.753, 8.05, 7.022], [7.504, 1.121, 9.586], [8.817, 7.834, 10.821], [2.014, 4.624, 4.73], [10.946, 5.954, 5.343], [3.468, 5.394, 6.975], [2.648, 1.009, 9.156], [6.579, 9.547, 1.042], [7.851, 2.792, 7.639], [2.359, 3.681, 2.255], [8.379, 8.852, 6.114], [4.369, 5.612, 0.399], [1.221, 11.279, 7.225], [9.422, 7.588, 4.054], [1.263, 9.05, 0.644], [10.83, 1.7, 7.039], [11.175, 11.054, 2.527], [2.06, 7.424, 5.382], [11.319, 0.316, 4.99], [7.108, 8.794, 3.741], [5.91, 10.904, 10.571], [0.533, 1.928, 1.793], [11.546, 0.559, 9.299], [6.934, 3.855, 1.121], [10.769, 7.096, 0.83], [0.875, 3.239, 8.897], [0.405, 7.258, 3.226], [9.721, 2.699, 9.544], [0.87, 6.037, 7.38], [9.059, 5.232, 0.293], [2.197, 11.43, 2.118], [2.418, 6.848, 1.411], [6.981, 3.86, 5.258], [0.127, 4.274, 0.852], [7.455, 3.713, 10.107], [9.378, 10.198, 4.116], [7.305, 0.993, 0.666], [0.443, 11.431, 0.159], [2.492, 8.888, 3.159], [3.97, 5.489, 3.107], [8.107, 7.216, 1.716], [6.621, 1.935, 3.169], [2.164, 2.825, 11.362], [5.725, 1.984, 6.176], [0.332, 9.395, 4.584], [4.045, 10.043, 0.765], [5.123, 8.306, 10.632], [1.658, 10.142, 9.707], [3.761, 3.576, 9.052], [6.814, 6.038, 10.95], [9.738, 5.691, 7.755], [4.634, 6.12, 9.127], [10.103, 5.283, 2.971], [5.8, 4.356, 7.612], [8.868, 9.101, 8.626], [10.199, 10.63, 6.972], [8.549, 10.566, 10.813], [5.145, 7.457, 2.072], [10.849, 9.334, 10.417], [9.255, 2.819, 2.022]], "Si": [[10.947, 10.613, 4.046], [4.329, 4.824, 8.199], [10.575, 6.49, 3.883], [5.376, 9.632, 11.509], [1.31, 3.2, 1.117], [6.595, 3.265, 6.728], [7.473, 4.67, 11.402], [9.18, 6.939, 0.573], [11.304, 0.229, 6.623], [10.893, 6.39, 6.958], [8.182, 2.568, 9.218], [1.447, 8.275, 4.198], [3.089, 4.196, 3.62], [1.427, 0.012, 8.847], [9.252, 9.265, 10.192], [9.597, 9.16, 7.176], [8.529, 8.865, 4.483], [3.941, 6.392, 1.749], [0.728, 0.35, 1.687], [7.348, 0.119, 10.88], [0.626, 10.022, 10.983]]}}, "run_times": ["melt and quench on the learned potential PET-MAD-S 1.6 (with VASP's single points, to correct its pressure), 6 runs (100 to 101 atoms): 3,431 to 6,521 s each on 4 vCPUs (AMD EPYC, Intel Xeon).", "r²SCAN+rVV10 relaxation in VASP, 6 runs (100 to 101 atoms): 536 to 1,394 s each on 16 vCPUs (AMD EPYC, Intel Xeon).", "r²SCAN response to a field in VASP, 4 runs (100 to 101 atoms): 1,096 to 2,314 s each on 16 vCPUs (AMD EPYC, Intel Xeon).", "r²SCAN+rVV10 force constants in VASP, 4 runs (100 to 101 atoms): 490 to 852 s each on 16 vCPUs (AMD EPYC, Intel Xeon).", "r²SCAN+rVV10 elastic constants in VASP, 6 runs (100 to 101 atoms): 989 to 1,390 s each on 16 vCPUs (AMD EPYC).", "HSE06 levels in VASP, 4 runs (100 to 101 atoms): 152 to 180 s each on 16 vCPUs (AMD EPYC, Intel Xeon).", "r²SCAN optical spectrum in VASP, 4 runs (100 to 101 atoms): 418 to 823 s each on 16 vCPUs (AMD EPYC, Intel Xeon).", "r²SCAN response to a field in VASP (again, by damped steps, as the Born charges had missed their sum rule) (101 atoms): 1,606 s on 16 vCPUs (Intel Xeon)."]}